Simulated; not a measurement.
{"formula": "Y2Fe14B", "space_group": "P4_2/mnm", "property": "magnetic order and moments", "units": {"net spin moment": "μB per formula unit", "spin moment of Y": "μB", "spin moment of Fe": "μB", "spin moment of B": "μB"}, "notes": ["An atom's calculated moment is the spin within a sphere whose radius is about 0.4 of its shortest bond. That isn't what is measured: in an ionic crystal it leaves out part of the ion's spin, a tenth in one test. So no difference from a measured moment is worked out.", "The measured volume is a single paper's, mostly at room temperature, and other papers' can differ from it by 1 or 2%.", "A hybrid's magnetic order is among a few collinear orders from r²SCAN's search.", "A ground state's net spin moment is of the spins alone.", "A ground state's spin moment of Y is of the spin within an atomic sphere.", "A ground state's spin moment of Fe is of the spin within an atomic sphere.", "A ground state's spin moment of B is of the spin within an atomic sphere.", "A ground state's magnetic order is among collinear orders.", "The starting structure is a measured one from the Crystallography Open Database, with 68 atoms in the primitive cell.", "Each ground state has the lowest of a few collinear magnetic orders, which needn't be the real crystal's.", "A method without structure_from relaxed the crystal itself. Its time sums all of its runs on this crystal, with any search of magnetic orders. A method with structure_from starts from that ground state, whose runs its time leaves out, and so does one with relaxed_again_from, which then relaxes the crystal by its own method. Runs on elements and free atoms, which many crystals share, are mostly left out too. Machines differ, so like runs' times can differ severalfold. K-points are counted before symmetry."], "calculated": {"the local density approximation": [{"method": "LDA", "program": "our DFT code", "qualified_as": {"magnetic order": "undecided", "net spin moment": "in its own antiferromagnetic order"}, "values": {"magnetic order": "antiferromagnetic", "net spin moment": 0.0, "spin moment of Y": 0.05, "spin moment of Fe": 1.61, "spin moment of B": 0.03}, "volume_above_measured_percent": -15.4, "vCPU_hours": 6292, "longest_run": "Our DFT code, LDA single point, with its SCF unconverged (68 atoms, 75 k-points, spin-polarised, light settings): 18 h on 16 vCPUs (Intel Xeon)"}], "GGAs": [{"method": "BLYP", "program": "our DFT code", "values": {"magnetic order": "ferromagnetic", "net spin moment": 30.88, "spin moment of Y": 0.23, "spin moment of Fe": 2.71, "spin moment of B": 0.17}, "volume_above_measured_percent": 1.9, "vCPU_hours": 284, "longest_run": "Our DFT code, BLYP single point, with its SCF unconverged (136 atoms, 18 k-points, spin-polarised, light settings): 2.8 h on 16 vCPUs (AMD EPYC)"}, {"method": "PBE", "program": "our DFT code", "values": {"magnetic order": "ferromagnetic", "net spin moment": 30.62, "spin moment of Y": 0.23, "spin moment of Fe": 2.73, "spin moment of B": 0.16}, "volume_above_measured_percent": -1.8, "vCPU_hours": 418, "longest_run": "Our DFT code, PBE single point, with its SCF unconverged (136 atoms, 18 k-points, spin-polarised, light settings): 3.0 h on 16 vCPUs (AMD EPYC)"}, {"method": "PBEsol", "program": "our DFT code", "values": {"magnetic order": "ferromagnetic", "net spin moment": 25.52, "spin moment of Y": 0.16, "spin moment of Fe": 2.53, "spin moment of B": 0.12}, "volume_above_measured_percent": -8.4, "vCPU_hours": 493, "longest_run": "Our DFT code, PBEsol single point (136 atoms, 18 k-points, spin-polarised, light settings): 6.9 h on 32 vCPUs (AMD EPYC)"}, {"method": "revPBE", "program": "our DFT code", "values": {"magnetic order": "ferromagnetic", "net spin moment": 31.34, "spin moment of Y": 0.26, "spin moment of Fe": 2.78, "spin moment of B": 0.17}, "volume_above_measured_percent": 0.7, "vCPU_hours": 173, "longest_run": "Our DFT code, revPBE single point (68 atoms, 36 k-points, spin-polarised, light settings): 59 min on 16 vCPUs (Intel Xeon)"}, {"method": "RPBE", "program": "our DFT code", "values": {"magnetic order": "ferromagnetic", "net spin moment": 31.56, "spin moment of Y": 0.27, "spin moment of Fe": 2.79, "spin moment of B": 0.17}, "volume_above_measured_percent": 1.6, "vCPU_hours": 182, "longest_run": "Our DFT code, RPBE single point (68 atoms, 36 k-points, spin-polarised, light settings): 40 min on 32 vCPUs (AMD EPYC)"}], "GGAs with dispersion forces": [{"method": "PBE+D3", "program": "our DFT code", "values": {"magnetic order": "ferromagnetic", "net spin moment": 29.6, "spin moment of Y": 0.21, "spin moment of Fe": 2.68, "spin moment of B": 0.15}, "volume_above_measured_percent": -4.8, "vCPU_hours": 291, "longest_run": "Our DFT code, PBE+D3 single point (136 atoms, 18 k-points, spin-polarised, light settings): 2.8 h on 32 vCPUs (AMD EPYC)"}, {"method": "revPBE+D3", "program": "our DFT code", "values": {"magnetic order": "ferromagnetic", "net spin moment": 30.06, "spin moment of Y": 0.22, "spin moment of Fe": 2.7, "spin moment of B": 0.15}, "volume_above_measured_percent": -5.0, "vCPU_hours": 243, "longest_run": "Our DFT code, revPBE+D3 single point, with its SCF unconverged (136 atoms, 18 k-points, spin-polarised, light settings): 2.0 h on 16 vCPUs (AMD EPYC)"}], "meta-GGAs": [{"method": "MS2", "program": "VASP 6.6.1", "qualified_as": {"magnetic order": "undecided"}, "notes": ["In our tests on magnetic metals, MS2's runs in VASP on one structure settled in states up to 0.17 eV per atom apart."], "values": {"magnetic order": "ferromagnetic", "net spin moment": 31.66, "spin moment of Y": 0.23, "spin moment of Fe": 2.81, "spin moment of B": 0.2}, "volume_above_measured_percent": -4.0}, {"method": "r²SCAN", "program": "our DFT code", "notes": ["In our tests r²SCAN made most magnetic metals' net moments too large, a few by over half. A weak moment can be several times too large, and even a large one may not be real."], "values": {"magnetic order": "ferromagnetic", "net spin moment": 33.08, "spin moment of Y": 0.39, "spin moment of Fe": 2.96, "spin moment of B": 0.24}, "volume_above_measured_percent": -0.8, "vCPU_hours": 848, "longest_run": "Our DFT code, r²SCAN relaxation, unfinished (136 atoms, 32 k-points, spin-polarised): 20 h on 32 vCPUs (AMD EPYC)"}, {"method": "r²SCAN+D3", "program": "our DFT code", "notes": ["In our tests, without D3, r²SCAN made most magnetic metals' net moments too large, a few by over half. A weak moment can be several times too large, and even a large one may not be real."], "values": {"magnetic order": "ferromagnetic", "net spin moment": 32.91, "spin moment of Y": 0.38, "spin moment of Fe": 2.95, "spin moment of B": 0.24}, "volume_above_measured_percent": -2.0, "vCPU_hours": 37, "longest_run": "Our DFT code, r²SCAN+D3 single point (68 atoms, 36 k-points, spin-polarised, light settings): 20 min on 32 vCPUs (AMD EPYC)"}, {"method": "r²SCAN+D4", "program": "our DFT code", "notes": ["In our tests, without D4, r²SCAN made most magnetic metals' net moments too large, a few by over half. A weak moment can be several times too large, and even a large one may not be real."], "values": {"magnetic order": "ferromagnetic", "net spin moment": 32.97, "spin moment of Y": 0.39, "spin moment of Fe": 2.95, "spin moment of B": 0.24}, "volume_above_measured_percent": -1.5, "vCPU_hours": 57, "longest_run": "Our DFT code, r²SCAN+D4 single point (68 atoms, 36 k-points, spin-polarised, light settings): 28 min on 32 vCPUs (AMD EPYC)"}, {"method": "r²SCAN+rVV10", "program": "our DFT code", "notes": ["In our tests, without rVV10, r²SCAN made most magnetic metals' net moments too large, a few by over half. A weak moment can be several times too large, and even a large one may not be real."], "values": {"magnetic order": "ferromagnetic", "net spin moment": 32.95, "spin moment of Y": 0.38, "spin moment of Fe": 2.95, "spin moment of B": 0.24}, "volume_above_measured_percent": -1.8, "vCPU_hours": 36, "longest_run": "Our DFT code, r²SCAN+rVV10 single point (68 atoms, 36 k-points, spin-polarised, light settings): 17 min on 32 vCPUs (AMD EPYC)"}], "hybrid functionals": [{"method": "B3LYP", "program": "our DFT code", "qualified_as": {"magnetic order": "undecided"}, "values": {"magnetic order": "ferromagnetic", "net spin moment": 35.75, "spin moment of Y": 0.45, "spin moment of Fe": 3.08, "spin moment of B": 0.3}, "volume_above_measured_percent": 5.6, "vCPU_hours": 531, "longest_run": "Our DFT code, B3LYP relaxation (68 atoms, 4 k-points, spin-polarised, 7 steps): 7.8 h on 32 vCPUs (Intel Xeon)"}, {"method": "HSE06", "program": "our DFT code", "qualified_as": {"magnetic order": "undecided"}, "values": {"magnetic order": "ferrimagnetic", "net spin moment": 36.29, "spin moment of Y": 0.51, "spin moment of Fe": 3.17, "spin moment of B": 0.33}, "volume_above_measured_percent": 4.3, "vCPU_hours": 304, "longest_run": "Our DFT code, HSE06 relaxation (68 atoms, 4 k-points, spin-polarised, 7 steps): 3.0 h on 32 vCPUs (Intel Xeon)"}, {"method": "HSE06+D3", "program": "our DFT code", "qualified_as": {"magnetic order": "undecided"}, "values": {"magnetic order": "ferromagnetic", "net spin moment": 35.9, "spin moment of Y": 0.49, "spin moment of Fe": 3.15, "spin moment of B": 0.32}, "volume_above_measured_percent": 0.3, "vCPU_hours": 156, "longest_run": "Our DFT code, HSE06+D3 relaxation (68 atoms, 4 k-points, spin-polarised, 6 steps): 2.3 h on 32 vCPUs (Intel Xeon)"}, {"method": "HSEsol", "program": "our DFT code", "qualified_as": {"magnetic order": "undecided"}, "notes": ["In a magnetic alloy or element, HSEsol has several states of the d orbitals, and one of lower symmetry may lie below this one. In our tests in HSE06 one did in four of eight such metals, by 0.04 to 0.21 eV per atom. Opposed spins can themselves lower the symmetry and reach such a state, so the difference between the two orders may be off by as much."], "values": {"magnetic order": "ferromagnetic", "net spin moment": 35.93, "spin moment of Y": 0.48, "spin moment of Fe": 3.13, "spin moment of B": 0.31}, "volume_above_measured_percent": 0.5, "vCPU_hours": 351, "longest_run": "Our DFT code, HSEsol relaxation (68 atoms, 4 k-points, spin-polarised, 6 steps): 3.7 h on 32 vCPUs (AMD EPYC)"}, {"method": "PBE0", "program": "our DFT code", "qualified_as": {"magnetic order": "undecided"}, "values": {"magnetic order": "ferromagnetic", "net spin moment": 36.0, "spin moment of Y": 0.5, "spin moment of Fe": 3.17, "spin moment of B": 0.34}, "volume_above_measured_percent": 3.9, "vCPU_hours": 421, "longest_run": "Our DFT code, PBE0 relaxation (68 atoms, 4 k-points, spin-polarised, 6 steps): 4.7 h on 32 vCPUs (Intel Xeon)"}, {"method": "r²SCAN0", "program": "our DFT code", "qualified_as": {"magnetic order": "undecided"}, "values": {"magnetic order": "ferrimagnetic", "net spin moment": 36.25, "spin moment of Y": 0.57, "spin moment of Fe": 3.25, "spin moment of B": 0.38}, "volume_above_measured_percent": 4.5, "vCPU_hours": 613, "longest_run": "Our DFT code, r²SCAN0 relaxation (68 atoms, 4 k-points, spin-polarised, 9 steps): 6.2 h on 32 vCPUs (AMD EPYC)"}, {"method": "r²SCANh", "program": "our DFT code", "qualified_as": {"magnetic order": "undecided"}, "values": {"magnetic order": "ferromagnetic", "net spin moment": 35.24, "spin moment of Y": 0.46, "spin moment of Fe": 3.11, "spin moment of B": 0.29}, "volume_above_measured_percent": 1.8, "vCPU_hours": 325, "longest_run": "Our DFT code, r²SCANh relaxation (68 atoms, 4 k-points, spin-polarised, 6 steps): 3.1 h on 32 vCPUs (Intel Xeon)"}]}, "without_a_value": [{"methods": ["AM05 in VASP"], "why": "Our set-up doesn't run it."}, {"methods": ["BEEF-vdW in VASP", "vdW-DF2 in VASP", "rev-vdW-DF2 in VASP", "optB86b-vdW in VASP", "vdW-DF-cx in VASP", "vdW-DF3-opt2 in VASP", "rVV10 in VASP", "LAK in VASP", "r²SCAN in VASP", "revTPSS in VASP"], "why": "It gave no result. It was stopped before it finished."}, {"methods": ["optB88-vdW in VASP"], "why": "Our set-up doesn't run it."}, {"methods": ["PBE+U in our DFT code"], "why": "Our set-up doesn't run it: PBE+U's Hubbard U and elements' energies were fitted to oxides, and don't hold in an alloy."}, {"methods": ["SCAN in VASP"], "why": "Our set-up doesn't run it."}, {"methods": ["OFR2 in VASP"], "why": "Our set-up doesn't run it."}]}